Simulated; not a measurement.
{"material": "PtSeTe on HfS₂", "family": "stacked monolayers of transition-metal dichalcogenides", "design": {"first": "HfS2", "second": "PtSeTe"}, "what": "The band offsets of one monolayer on another. The barrier for an electron is the second sheet's conduction edge less the first's, and for a hole the first's valence edge less the second's. Where a sheet's two faces are of different elements, the one named last faces the other sheet. A polar sheet's free structure may be given either way up. No sheet's stability was tested. Structures are Cartesian, in Å.", "method": "Each free sheet is relaxed in r²SCAN+rVV10 within its structure type, after a rough relaxation in PBEsol. Its band edges against the vacuum are HSE06's, with r²SCAN's shift by spin–orbit coupling. A slightly strained common cell, relaxed in r²SCAN+rVV10, adds the dipole that joining makes. It stands for a twisted or incommensurate stack, on which the spacing and binding depend. The sheets' mixing of states and screening of each other are left out, as are excitons, and an alloy is one ordered cell. All is in VASP, without spin polarisation.", "check_against_measurements": {"summary": "Five measured barriers for electrons, all between dichalcogenides of Mo, W or Pt, were missed by 0.07 eV on average, and the difference between two that share a sheet by 0.13 eV, against 0.29 for predicting no change. Three are differences of excitons' energies that neglect their binding, so are probably too small (Baranowski 2017, Catanzaro 2023, Zhao 2024), one is converted from a valence offset (Li 2021, with Goryca 2019's gaps), and the only one from tunnelling spectra was missed by 0.26 eV (Zhang 2025). No polar sheet, no sheet of Zr, Hf or Pd, and no gap or binding energy was checked.", "properties": {"barrier for electrons": {"bar": "missed, with only five measured junctions and four independent changes, where it asks for six of each (their error in a change was 0.13 eV, against 0.29 for predicting none)", "least_change_taken_as_resolved": "0.3 eV"}}, "failed": {"barrier for holes": "an error in a change of 1.12 eV, against a bar of 0.35 and 1.07 for predicting no change, mostly through three doubtful measurements among nine"}}, "caution": "Some of these results are doubtful; see the notes after them.", "first": {"name": "HfS2", "formula": "HfS2", "structure_type": "octahedra, like CdI₂", "edges_against_the_facing_vacuum_eV": {"r2SCAN": {"valence": -6.692, "conduction": -5.065}, "HSE06": {"valence": -6.999, "conduction": -4.911}, "HSE06_with_spin_orbit_shift": {"valence": -6.925, "conduction": -4.918}}, "edges_in_this_cell's_zone": ["Γ", "M"], "gap_eV": 2.007, "least_direct_gap_eV": 2.883, "vacuum_rise_from_far_to_facing_side_eV": 0.0, "before_relaxing": {"symbols": ["S", "Hf", "S"], "cell": [[3.6465, 0.0, 0.0], [-1.82325, 3.157962, 0.0], [0.0, 0.0, 16.877623]], "positions": [[-0.0, 2.105308, 7.0], [0.0, 0.0, 8.438812], [1.82325, 1.052654, 9.877623]]}, "relaxed": {"symbols": ["S", "Hf", "S"], "cell": [[3.628752, 0.0, 0.0], [-1.814376, 3.142591, 0.0], [0.0, 0.0, 16.875097]], "positions": [[-0.0, 2.095061, 7.0], [-0.0, 0.0, 8.437548], [1.814376, 1.04753, 9.875097]]}}, "second": {"name": "PtSeTe", "formula": "PtTeSe", "structure_type": "octahedra, like CdI₂", "edges_against_the_facing_vacuum_eV": {"r2SCAN": {"valence": -4.976, "conduction": -3.849}, "HSE06": {"valence": -5.115, "conduction": -3.682}, "HSE06_with_spin_orbit_shift": {"valence": -4.844, "conduction": -3.713}}, "edges_in_this_cell's_zone": ["Γ", "0.82 Å⁻¹ from Γ"], "gap_eV": 1.131, "least_direct_gap_eV": 1.656, "vacuum_rise_from_far_to_facing_side_eV": -0.883, "before_relaxing": {"symbols": ["Se", "Pt", "Te"], "cell": [[3.6608, 0.0, 0.0], [-1.8304, 3.170346, 0.0], [0.0, 0.0, 17.188142]], "positions": [[-0.0, 2.113564, 7.0], [0.0, 0.0, 8.444454], [1.8304, 1.056782, 10.188142]]}, "relaxed": {"symbols": ["Se", "Pt", "Te"], "cell": [[3.832608, 0.0, 0.0], [-1.916304, 3.319136, 0.0], [0.0, 0.0, 16.727501]], "positions": [[-0.0, 2.212757, 7.0], [-0.0, 0.0, 8.309944], [1.916304, 1.106379, 9.727501]]}}, "alignment": "type II or III, which this method doesn't settle. In the free sheets the conduction edge of HfS₂ is 0.07 eV below the valence edge of PtSeTe, and with the dipole it is 0.12 eV above", "barriers_from_first_into_second_eV": {"electron": 1.012, "hole": -1.888}, "stack": {"principal_strains": [[0.0074, 0.0074], [-0.0072, -0.0072]], "spacing_A": 3.543, "rigid_binding_meV_per_A2": 14.35, "rise_of_second_sheet_by_the_dipole_eV": -0.193, "before_relaxing": {"symbols": ["S", "Hf", "S", "S", "Hf", "S", "S", "Hf", "S", "S", "Hf", "S", "S", "Hf", "S", "S", "Hf", "S", "S", "Hf", "S", "S", "Hf", "S", "S", "Hf", "S", "S", "Hf", "S", "S", "Hf", "S", "S", "Hf", "S", "S", "Hf", "S", "Se", "Pt", "Te", "Se", "Pt", "Te", "Se", "Pt", "Te", "Se", "Pt", "Te", "Se", "Pt", "Te", "Se", "Pt", "Te", "Se", "Pt", "Te", "Se", "Pt", "Te", "Se", "Pt", "Te", "Se", "Pt", "Te", "Se", "Pt", "Te", "Se", "Pt", "Te"], "cell": [[13.18045, 0.0, 0.0], [-6.590224, 11.414605, 0.0], [0.0, 0.0, 23.094598]], "positions": [[-1.52082, 9.073147, 7.0], [-3.041642, 10.536558, 8.437548], [-3.548582, 8.487783, 9.875097], [2.027762, 8.195101, 7.0], [0.506941, 9.658512, 8.437548], [0.0, 7.609737, 9.875097], [5.576345, 7.317054, 7.0], [4.055524, 8.780465, 8.437548], [3.548583, 6.73169, 9.875097], [9.124927, 6.439008, 7.0], [7.604106, 7.902419, 8.437548], [7.097165, 5.853644, 9.875097], [-0.50694, 5.560961, 7.0], [-2.027761, 7.024372, 8.437548], [-2.534702, 4.975597, 9.875097], [3.041643, 4.682914, 7.0], [1.520821, 6.146326, 8.437548], [1.013881, 4.097551, 9.875097], [6.590225, 3.804868, 7.0], [5.069404, 5.268279, 8.437548], [4.562463, 3.219504, 9.875097], [10.138808, 2.926821, 7.0], [8.617987, 4.390233, 8.437548], [8.111046, 2.341458, 9.875097], [0.506941, 2.048775, 7.0], [-1.013881, 3.512186, 8.437548], [11.659629, 1.463411, 9.875097], [4.055523, 1.170728, 7.0], [2.534702, 2.63414, 8.437548], [2.027761, 0.585365, 9.875097], [7.604106, 0.292682, 7.0], [6.083285, 1.756093, 8.437548], [-1.01388, 11.121923, 9.875097], [4.562464, 10.82924, 7.0], [9.631867, 0.878047, 8.437548], [2.534702, 10.243876, 9.875097], [-5.069403, 9.951194, 7.0], [0.0, 0.0, 8.437548], [6.083285, 9.36583, 9.875097], [4.703484, 7.779737, 16.094598], [3.605113, 9.682171, 14.784654], [2.506742, 7.779736, 13.367097], [7.998596, 5.877303, 16.094598], [6.900225, 7.779736, 14.784654], [5.801855, 5.877302, 13.367097], [-1.886741, 7.779737, 16.094598], [-2.985112, 9.682171, 14.784654], [-4.083483, 7.779736, 13.367097], [1.408371, 5.877303, 16.094598], [0.31, 7.779736, 14.784654], [-0.78837, 5.877302, 13.367097], [4.703483, 3.974868, 16.094598], [3.605113, 5.877302, 14.784654], [2.506742, 3.974868, 13.367097], [7.998596, 2.072434, 16.094598], [6.900225, 3.974868, 14.784654], [5.801854, 2.072434, 13.367097], [11.293708, 0.17, 16.094598], [10.195338, 2.072434, 14.784654], [9.096967, 0.17, 13.367097], [-1.886742, 3.974868, 16.094598], [-2.985112, 5.877302, 14.784654], [9.096967, 3.974868, 13.367097], [1.408371, 2.072434, 16.094598], [0.31, 3.974868, 14.784654], [-0.788371, 2.072434, 13.367097], [4.703483, 0.17, 16.094598], [3.605113, 2.072434, 14.784654], [2.506742, 0.17, 13.367097], [1.408371, 9.682171, 16.094598], [6.900225, 0.17, 14.784654], [-0.78837, 9.68217, 13.367097], [-5.181854, 9.682171, 16.094598], [0.31, 0.17, 14.784654], [5.801855, 9.68217, 13.367097]]}, "relaxed": {"symbols": ["S", "Hf", "S", "S", "Hf", "S", "S", "Hf", "S", "S", "Hf", "S", "S", "Hf", "S", "S", "Hf", "S", "S", "Hf", "S", "S", "Hf", "S", "S", "Hf", "S", "S", "Hf", "S", "S", "Hf", "S", "S", "Hf", "S", "S", "Hf", "S", "Se", "Pt", "Te", "Se", "Pt", "Te", "Se", "Pt", "Te", "Se", "Pt", "Te", "Se", "Pt", "Te", "Se", "Pt", "Te", "Se", "Pt", "Te", "Se", "Pt", "Te", "Se", "Pt", "Te", "Se", "Pt", "Te", "Se", "Pt", "Te", "Se", "Pt", "Te"], "cell": [[13.18045, 0.0, 0.0], [-6.590224, 11.414605, 0.0], [0.0, 0.0, 23.153652]], "positions": [[-1.519197, 9.073535, 7.00088], [-3.042997, 10.536218, 8.424385], [-3.545034, 8.490219, 9.852209], [2.027817, 8.194257, 7.000982], [0.506771, 9.657976, 8.424537], [0.001045, 7.610376, 9.861105], [5.576516, 7.313989, 7.000548], [4.056428, 8.780966, 8.424512], [3.551727, 6.730042, 9.858214], [9.125623, 6.438666, 7.001108], [7.604258, 7.9038, 8.424641], [7.099198, 5.853918, 9.855528], [-0.506992, 5.561494, 7.001071], [-2.027874, 7.024807, 8.424838], [-2.534162, 4.974697, 9.859527], [3.041344, 4.682562, 7.001285], [1.520971, 6.146448, 8.425027], [1.010655, 4.098663, 9.860105], [6.590369, 3.804452, 7.0], [5.069367, 5.269277, 8.42407], [4.561676, 3.219563, 9.859045], [10.136704, 2.927894, 7.001046], [8.618568, 4.390889, 8.423964], [8.111512, 2.341626, 9.860064], [0.505622, 2.050471, 7.000418], [-1.012881, 3.511495, 8.424264], [11.658484, 1.461362, 9.851615], [4.057328, 1.172641, 7.000844], [2.533787, 2.633551, 8.424452], [2.024386, 0.586312, 9.847526], [7.604396, 0.292924, 7.001531], [6.082775, 1.755832, 8.423848], [-1.015301, 11.125304, 9.857306], [4.561353, 10.828412, 7.000406], [9.633109, 0.877112, 8.424039], [2.534528, 10.239985, 9.857769], [-5.068046, 9.951433, 7.000182], [0.000387, -0.000606, 8.424938], [6.084057, 9.36522, 9.845555], [4.70265, 7.780621, 16.152496], [3.602563, 9.6829, 14.833617], [2.50384, 7.780832, 13.396655], [7.998453, 5.877366, 16.152493], [6.898911, 7.778142, 14.833308], [5.798088, 5.877475, 13.398322], [-1.886596, 7.779614, 16.152844], [-2.98553, 9.681515, 14.833677], [-4.084799, 7.775906, 13.4023], [1.408165, 5.877584, 16.153652], [0.308572, 7.778748, 14.832509], [-0.786559, 5.876846, 13.394885], [4.703199, 3.975093, 16.152662], [3.605295, 5.877917, 14.833051], [2.508163, 3.97623, 13.397077], [7.99866, 2.072937, 16.151784], [6.899698, 3.97506, 14.831562], [5.802905, 2.07097, 13.396368], [11.293844, 0.170142, 16.152599], [10.194095, 2.072096, 14.832171], [9.097202, 0.172202, 13.398044], [-1.885856, 3.975113, 16.153166], [-2.984186, 5.875872, 14.833012], [9.09732, 3.975793, 13.396437], [1.408663, 2.073364, 16.152468], [0.310106, 3.9759, 14.833343], [-0.784536, 2.075892, 13.401614], [4.703426, 0.169319, 16.152486], [3.605291, 2.07276, 14.832267], [2.510034, 0.167587, 13.4047], [1.408093, 9.681653, 16.153182], [6.899723, 0.170208, 14.832257], [-0.787704, 9.678355, 13.39736], [-5.181789, 9.681846, 16.152879], [0.310593, 0.170724, 14.834615], [5.799397, 9.684198, 13.406672]]}}, "notes_on_the_results": {"warnings": ["Whatever its alignment is said to be, the junction has next to no gap, by HSE06's or r²SCAN's edges or at the k-points of the strained stack. Electrons can then cross between the sheets, which the stack's coarse k-mesh counts badly, so the dipole, the barriers and the type of alignment are unreliable."]}, "run_times": ["r²SCAN+rVV10 relaxation of a free sheet in VASP, on 9×9 k-points (3 atoms): 265 s on 16 vCPUs (Intel Xeon).", "r²SCAN and HSE06 bands of a free sheet in VASP, on 18×18 k-points (3 atoms): 206 s on 16 vCPUs (Intel Xeon).", "r²SCAN bands of a free sheet with spin–orbit coupling in VASP, on 36×36 k-points (3 atoms): 525 s on 16 vCPUs (AMD EPYC).", "r²SCAN+rVV10 relaxation of a free sheet in VASP, on 8×8 k-points (3 atoms): 278 s on 16 vCPUs (AMD EPYC).", "r²SCAN and HSE06 bands of a free sheet in VASP, on 12×12 k-points (3 atoms): 87 s on 16 vCPUs (Intel Xeon).", "r²SCAN bands of a free sheet with spin–orbit coupling in VASP, on 24×24 k-points (3 atoms): 518 s on 16 vCPUs (AMD EPYC).", "r²SCAN+rVV10 search for the stack's spacing in VASP, on 2×2 k-points (75 atoms): 963 s on 60 vCPUs (Intel Xeon).", "r²SCAN+rVV10 relaxation of the stack in VASP, on 2×2 k-points (75 atoms): 2,159 s on 60 vCPUs (AMD EPYC).", "r²SCAN+rVV10 energy and dipole of the stack in VASP, on 2×2 k-points (75 atoms): 1,032 s on 60 vCPUs (AMD EPYC).", "r²SCAN+rVV10 energy and dipole of the stack's lower sheet in VASP, on 2×2 k-points (39 atoms): 743 s on 60 vCPUs (AMD EPYC).", "r²SCAN+rVV10 energy and dipole of the stack's upper sheet in VASP, on 2×2 k-points (36 atoms): 202 s on 60 vCPUs (Intel Xeon)."]}